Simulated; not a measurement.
{"formula": "Nb2CAs", "space_group": "P6_3/mmc", "property": "relaxed structure and ground state", "method": {"name": "PBE0", "program": "dft", "in_general": "The crystal is relaxed with density functional theory in a plane-wave PAW code, using PBE0, a hybrid functional with a quarter of exact exchange, with spin. DFT starts from a learned potential's guess (PET-MAD or PET-OMat) where that lies near the starting structure, and from the starting structure too where the guess goes far. A few collinear magnetic orders are tried wherever a moment survives, and the relaxation keeps the starting symmetry unless such an order lowers it. All this is at 0 K, for perfectly ordered crystals, without zero-point energy, spin–orbit coupling, a Hubbard U or long-range dispersion forces. Here r²SCAN relaxes each crystal first and searches its magnetic orders. PBE0 then relaxes it again on a coarser k-mesh, and its energy is corrected to the usual mesh by the change that r²SCAN shows between the two. In HSE06, where we tested it, that leaves an error of about 2 meV per atom in an insulator, and up to 20 in a metal. Where both functionals give a crystal no moments and a gap of over 0.15 eV, and r²SCAN shows that the coarser mesh displaces its structure, that is corrected in the same way."}, "notes": ["PBE0 began from r²SCAN's result, and ran on a coarser k-mesh. Its energy is corrected to the usual mesh by the change that r²SCAN shows between the two, which in a metal leaves it uncertain by 5 to 20 meV per atom."], "structure": {"cell": {"a": 3.317, "c": 11.836}, "sites": [["Nb", "4f", "1/3", "2/3", 0.594], ["C", "2a", 0, 0, 0], ["As", "2c", "1/3", "2/3", 0.25]], "relaxed_in": "PBE0", "starting_structure": "a calculated one from the Materials Project", "before_relaxation": {"space_group": "P6_3/mmc", "cell": {"a": 3.357, "c": 11.932}, "sites": [["Nb", "4f", "1/3", "2/3", 0.5947], ["C", "2a", 0, 0, 0], ["As", "2c", "1/3", "2/3", 0.25]]}}, "values": {"volume_Å3_per_atom": 14.1, "density_g_per_cm3": 8.03, "formation_energy_eV_per_atom": -0.807, "band_gap_eV": 0.0, "magnetic_order": "none"}, "notes_on_the_results": {"notes": ["Relaxed Nb₂CAs: space group P6_3/mmc, 8 atoms in the primitive cell, 14.10 Å³ per atom, 8.03 g/cm³", "Neighbours: Nb has 3 C at 2.21 Å, 3 As at 2.66 Å and 9 Nb (3 at 2.94 and 6 at 3.32 Å) [NbC₃As₃ octahedron, angles 77 to 97°]. C has 6 Nb at 2.21 Å. As has 6 Nb at 2.66 Å.", "Formation energy: −0.807 eV per atom, from bcc Nb (space group Im-3m), graphite (space group P6_3/mmc) and grey As (space group R-3m).", "Magnetism: no moments. No lower state with moments came from a search in r²SCAN, or from a start with high spins in PBE0.", "r²SCAN had relaxed the crystal to 14.37 Å³ per atom.", "Band gap (PBE0): none, so it is a metal."]}, "run_times": {"this_calculation": ["r²SCAN single point, 7 runs (8 atoms): from 3 s (192 k-points) to 15 s (98 k-points, spin-polarised) on 4 vCPUs, summing to 63 s.", "r²SCAN relaxation (8 atoms, 484 k-points, 5 steps): 46 s on 4 vCPUs (Intel Xeon).", "PBE0 single point, 3 runs (8 atoms, 192 k-points): from 86 s (spin-polarised) to 1.9 min on 16 vCPUs, summing to 4.8 min.", "PBE0 relaxation (8 atoms, 192 k-points, 5 steps): 83 s on 16 vCPUs (AMD EPYC).", "Together these used 1.8 vCPU-hours."]}}